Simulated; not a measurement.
{"step": "SiI* + H* → HI* + Si*", "face": "hexagonal MoSi₂(10-11)", "about": "Part of a network of reactions for the thermal atomic layer deposition of MoSi2 on itself. The slab was cut from the crystal at rev-vdW-DF2's lattice (a = 4.612, c = 6.600 Å), and is 6.8 Å thick, with its lowest 45% of atoms held and Si outermost. In rev-vdW-DF2 it had the lowest surface energy, by only 0.7%, of 24 endings of 6 low-index faces that aren't polar, each in its smallest cell, at chemical potentials midway between those of the film's equilibria with its two neighbouring solids. In rev-vdW-DF2's tests of this slab with Cl, CO and an adatom, a finer k-mesh than the energies' moved an energy of adsorption by up to 0.02 eV (1.5%), a wider cell (where the site was the same) by 0.02 eV (1.3%), and more held layers by 0.03 eV (2.0%), where the percentages are of those energies' mean size. The solid MoSi2 of a cycle's reactions is the usual form, against which this one's static energy is +0.028 eV an atom in rev-vdW-DF2. The film is taken to be this form of the crystal, though it may grow in another, or be amorphous.", "method": "Plane-wave PAW DFT in our DFT code. rev-vdW-DF2 made the structures and vibrations, from starts that learned potentials proposed, and r²SCAN+rVV10, optB88-vdW and RPBE are single points on those structures. optB88-vdW is close kin to rev-vdW-DF2, so their agreement shows little, and RPBE has no dispersion, so it binds large fragments too weakly. A star marks what is adsorbed. Each fragment is alone in its cell on a clean face, where a film that grows is crowded and rough. Energies are electronic, with no zero-point energy unless they say so. The slab is Mo18Si42, with its lowest 27 atoms held, in a cell of 1.07 nm² by 22.5 Å, with a dipole correction. Its k-mesh is 2×2 shifted for structures and 3×3 for energies, which are extrapolated from a Gaussian smearing of 0.2 eV. Each energy had a search for lower electronic states. rev-vdW-DF2's also tested for a magnet, and the other methods have spin only where it found one. Wavenumbers are with the slab held still, so by the reduced mass the stretch of a bond to one of its atoms is too low, by up to about half where that atom is much the lighter. Reactants and products are each at their lowest found, and apart, from runs that aren't among those timed here. Atoms count as bonded within 1.22 times the sum of their covalent radii plus 0.1 Å, and hollows of different stacking aren't told apart.", "search": "The learned potential PET-MAD began 18 scans and 40 guesses with the bonds half made, and refined the lowest, which it also tried at 24 other places. Another learned potential climbed from 32 copies of the lowest tops. DFT tried 4 of the lowest paths, and a lower one may exist. Moves between sites and conformers are taken to be faster than the step. One calculator jumped between all these structures, which is the likely cause of any warning on its trajectory's energy.", "known_errors": ["Against 15 barriers of small molecules on Ru, Rh, Ir and NiAl, derived from measurements (three are those of functionals that match molecular beams, one of them RPBE), the mean absolute error was 0.41 eV (46% of the mean size) in rev-vdW-DF2, 0.50 (55%) in r²SCAN+rVV10, 0.35 (39%) in optB88-vdW and 0.16 (18%) in RPBE. On average rev-vdW-DF2 put the 7 from the gas 0.56 eV (77%) too low, the 5 splittings on the surface 0.29 eV (31%) too low and the 3 recombinations 0.28 eV (22%) too high. In rev-vdW-DF2, 29 differences between them of over 0.2 eV (0.87 on average) were 58% off, and 86% had the right sign. So rev-vdW-DF2 missed our pass mark (0.2 eV and 25%, with differences under 50% off and 85% right in sign). RPBE met it. Trends between faces are barely tested. No measured case had a halogen, a precursor or a large ligand, or was on Mo or a silicide.", "A random 162 steps were searched again on PET-MAD alone, about three times as hard and from another seed. In rev-vdW-DF2 its top was over 0.1 eV lower (about 14% of a typical barrier) in 24, and that much higher in 11. Only 10 of the lower ones were converged saddles that lead to the products, and those were at most 0.5 eV lower.", "As a test of the program alone, VASP made r²SCAN+rVV10 single points on the same structures for 1099 steps of smaller fragments without spin. Its barriers differed from our DFT code's by a mean 0.004 eV (0.6% of their mean size), and by at most 0.03."], "outcome": "In DFT a rough band between a minimum of the reactants and one of the products showed no saddle above both, so the top is the highest minimum on it.", "top_above_the_reactants_eV": {"rev-vdW-DF2": 1.65, "r²SCAN+rVV10": 1.92, "optB88-vdW": 1.64, "RPBE": 1.61, "range": "0.31 eV, 18% of their mean size (0.28 eV without RPBE)"}, "reaction_energy_eV": {"rev-vdW-DF2": 1.35, "r²SCAN+rVV10": 1.48, "optB88-vdW": 1.33, "RPBE": 1.27, "range": "0.21 eV, 15% of their mean size (0.15 eV without RPBE)", "signs": "agree"}, "rates": {"about": "By transition-state theory, at kT/h over the highest in free energy of the top and the two sides, with no tunnelling, diffusion or count of equivalent paths. Where two fragments meet, a constant is per site, and is to be multiplied by both coverages. The adsorbate's atoms vibrate harmonically on a rigid slab, with imaginary modes and those under 50 cm⁻¹ raised to that, which understates the entropy of what is loosely bound.", "°C": [200, 300, 400], "forward": {"rev-vdW-DF2_zero_point_change_to_the_top_eV": -0.07, "rev-vdW-DF2_prefactor_over_the_top_at_300_°C_per_s": "1.1e+14", "log10_rate_constant_per_s": {"rev-vdW-DF2": [-3.0, 0.1, 2.3], "r²SCAN+rVV10": [-5.8, -2.2, 0.3], "optB88-vdW": [-2.9, 0.2, 2.4], "RPBE": [-2.6, 0.5, 2.6], "range": [3.2, 2.7, 2.3], "range_without_RPBE": [2.9, 2.4, 2.1]}}, "backward": {"rev-vdW-DF2_zero_point_change_to_the_top_eV": -0.01, "rev-vdW-DF2_prefactor_over_the_top_at_300_°C_per_s": "2.0e+13", "log10_rate_constant_per_s": {"rev-vdW-DF2": [10.1, 10.8, 11.2], "r²SCAN+rVV10": [8.7, 9.6, 10.2], "optB88-vdW": [10.1, 10.7, 11.2], "RPBE": [9.8, 10.5, 11.0], "range": [1.4, 1.2, 1.0], "range_without_RPBE": [1.4, 1.2, 1.0]}}}, "in_rev-vdW-DF2": {"apart": {"SiI*": "Si to 2 Mo and 3 Si", "H*": "H to 1 Mo and 1 Si", "HI*": "no bond to the slab", "Si*": "Si to 1 Mo and 4 Si"}, "along_the_path": {"before": {"eV_against_the_top_on_the_structures_mesh": -1.49, "parting_Si1–I2_Å": 2.48, "forming_I2–H3_Å": 3.27, "bonded": "Si to 2 Mo and 3 Si; H to 1 Si"}, "top": {"eV_against_the_top_on_the_structures_mesh": 0.0, "parting_Si1–I2_Å": 4.75, "forming_I2–H3_Å": 1.7, "bonded": "Si to 2 Mo and 3 Si"}, "after": {"eV_against_the_top_on_the_structures_mesh": 0.0, "parting_Si1–I2_Å": 4.75, "forming_I2–H3_Å": 1.7, "bonded": "Si to 2 Mo and 3 Si"}}, "at_the_top": {"bonds_to_the_slab_Å": {"Si1–Si(s)": [2.51, 2.6, 2.9], "Si1–Mo(s)": [2.67, 2.69]}, "own_bonds_Å": {"I2–H3": 1.7}, "bader_charge_e": -0.11, "bader_charges_e": {"Si1": 0.02, "I2": -0.06, "H3": -0.07}, "work_function_eV": {"clean": 5.07, "with_it": 5.3}, "d_band_centre_of_the_bonded_atoms_when_clean_eV": -0.19, "largest_move_of_a_slab_atom_Å": 0.17, "wavenumbers_cm-1": "10 13 39 146 176 195 263 372 1499", "structure_Å": "Si1 0.00 0.00 0.58; I2 3.24 2.54 2.95; H3 2.96 2.06 1.34; Mo(s) 1.21 -0.75 -1.70; Mo(s) -0.19 2.03 -1.15; Si(s) 2.26 1.42 -0.56; Si(s) -0.89 -2.06 -0.55; Si(s) -2.42 0.73 -0.02"}}, "notes": ["Another path has a saddle in rev-vdW-DF2, at +0.09 eV from this top."], "run_times": ["a search for a fragment's poses with the learned potential PET-MAD (62 atoms): 93 s on 16 vCPUs (AMD EPYC).", "a search for a step's saddles with the learned potential PET-MAD (63 atoms): 1,893 s on 16 vCPUs (Intel Xeon).", "rev-vdW-DF2 search for a saddle and its ends in our DFT code, with the learned potential PET-MAD choosing the steps, 2 runs (63 atoms): 511 to 1,460 s each on 16 vCPUs (Intel Xeon).", "rev-vdW-DF2 relaxation of a slab in our DFT code (60 atoms): 35 s on 16 vCPUs (Intel Xeon).", "rev-vdW-DF2 single point on a slab in our DFT code, with a search for lower electronic states, 3 runs (60 to 63 atoms): 17 to 202 s each on 16 vCPUs (AMD EPYC).", "r²SCAN+rVV10 single point on a slab in our DFT code, with a search for lower electronic states, 2 runs (60 to 63 atoms): 61 to 251 s each on 16 vCPUs (AMD EPYC, Intel Xeon).", "optB88-vdW single point on a slab in our DFT code, with a search for lower electronic states, 2 runs (60 to 63 atoms): 55 to 101 s each on 16 vCPUs (Intel Xeon).", "RPBE single point on a slab in our DFT code, with a search for lower electronic states, 2 runs (60 to 63 atoms): 34 to 93 s each on 16 vCPUs (Intel Xeon).", "searches for saddles and their ends with a learned potential, and not DFT (63 atoms): 27 s on one shared H100.", "rev-vdW-DF2 force constants of an adsorbate by finite differences in our DFT code (63 atoms): 141 s on 16 vCPUs (AMD EPYC)."]}